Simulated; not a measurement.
{"formula": "In3Ga8Al3", "space_group": "Immm", "property": "orbital make-up of the electronic states", "method": {"name": "r²SCAN, with Löwdin's projections of the states", "program": "our DFT code", "known_error": "In our tests on 61 crystals, our DFT code and VASP agreed within 0.05 eV on a centre and 1 point on a share nine times in ten, but another choice of orbitals often changes a share by 10 to 60% of itself, and typically moves a centre by 0.1 eV, or by 0.3 for an early metal's d and 0.7 for a metal's p."}, "notes": ["Our DFT code projects the states on free atoms' orbitals, made orthogonal by Löwdin's method, and our own script averages over energy, so counts and shares are approximate.", "A shell's centre is the mean energy of the middle 80% of its filled states, over all its element's atoms, and its marks are the means around their 10% and 90% points. Its count includes its share of the bonds, so a formally empty shell has one too.", "Energies are from the Fermi level, and states are counted down to −17 eV. A shell may have gaps between its marks, so its centre is a mean and needn't be a level. Weight in a distant band can pull a mark far out, and the centre too.", "Densities of states are of both spins, and are converged to about 5%, except beside narrow peaks and in dips. Those at the Fermi level are averaged over about 0.1 eV, so beside a steep edge they take in its tail.", "The rest of the states lies in shells that aren't named, such as most elements' outer s, or in no orbital, as between the atoms.", "These states are calculated without spin–orbit coupling, which would split In 5p."], "values": {"filled_shells": {"In 5s": {"electrons_per_atom": 1.3, "centre_eV": -4.21, "lower_mark_eV": -8.7, "upper_mark_eV": -0.8}, "In 5p": {"electrons_per_atom": 1.5, "centre_eV": -4.3, "lower_mark_eV": -9.4, "upper_mark_eV": -0.7}, "Ga 4s": {"electrons_per_atom": 1.2, "centre_eV": -5.84, "lower_mark_eV": -10.0, "upper_mark_eV": -1.3}, "Ga 4p": {"electrons_per_atom": 2.0, "centre_eV": -3.95, "lower_mark_eV": -8.7, "upper_mark_eV": -0.7}, "Al 3p": {"electrons_per_atom": 1.9, "centre_eV": -4.54, "lower_mark_eV": -9.1, "upper_mark_eV": -0.9}}, "states_at_the_fermi_level_per_eV_per_atom": 0.33, "mean_states_per_eV_per_atom_in_ranges_from_the_fermi_level": {"−1.5 to 0 eV": 0.36, "−0.3 to 0 eV": 0.35, "0 to 0.3 eV": 0.36, "0 to 1.5 eV": 0.39}, "shares_at_the_fermi_level_percent": {"Ga 4p": 40, "Ga 4s": 16, "In 5p": 14, "Al 3p": 12, "In 5s": 8, "the rest": 10}, "states_at_the_fermi_level_per_eV_per_atom_of_its_element": {"In 5s": 0.12, "In 5p": 0.22, "Ga 4s": 0.091, "Ga 4p": 0.23, "Al 3p": 0.19}}, "structure": {"cell": {"a": 4.141, "b": 10.633, "c": 12.434}, "sites": [["In", "2a", 0, 0, 0], ["In", "4i", 0, 0, 0.3137], ["Ga", "8l", 0, 0.2905, 0.1441], ["Ga", "8l", 0, 0.3768, 0.3448], ["Al", "2d", 0.5, 0, 0.5], ["Al", "4h", 0, 0.1919, 0.5]], "relaxed_in": "r²SCAN", "starting_structure": "a calculated one from the Alexandria database"}, "ground_state": {"method": "r²SCAN", "program": "our DFT code", "energy_above_hull_meV_per_atom": 78, "magnetic_order": "none"}, "notes_on_the_results": {"notes": ["Within 1.5 eV of the Fermi level the density of states, per eV and atom and averaged over about 0.1 eV, is highest (0.44) at +0.95 eV. Within 1.5 eV of the Fermi level it is lowest (0.33) at the Fermi level."]}, "run_times": {"this_property": ["Our DFT code, r²SCAN single point with density of states (14 atoms, 9×9×9 k-mesh, 17×17×17 k-mesh for the density of states): 1.8 min on 16 vCPUs (AMD EPYC)."]}}